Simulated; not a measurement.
{"material": "Pt₃Pb on InAlAs₂(001)", "family": "metallic compounds on III–V and II–VI semiconductors", "design": {"semiconductor": "InAlAs2", "face": "(001)", "contact": "Pt3Pb"}, "name": "Pt₃Pb on InAlAs₂(001)", "semiconductor": "InAlAs2", "semiconductor_face": "(001)", "contact": "Pt3Pb", "contact_structure": "relaxed from COD 1523554", "contact_space_group": "Pm-3m", "spin": "none, so any magnetic order is left out", "terminating_element": null, "segregated_element": null, "method": "Periodic cells of alternating semiconductor and contact, each with two interfaces and its own orientation of the contact, which takes the strain. The learned potential PET-MAD chose each cell's endings and arrangement. Our DFT code then relaxed all but the semiconductor's middle in r²SCAN (PAW, 480 eV). A barrier joins r²SCAN's Fermi level to the bulk's HSE06 band edges through the electrostatic potential in that middle, with spin–orbit coupling in the valence edge. It and the interface energy are means of the cell's two interfaces. The interface energy is against the bulk semiconductor and the strained contact, whose strain energy is the learned potential's, at the chemical potentials given, which are in the middle of any range that is left free, and against the pure element for any added atoms. That with no reservoir has each cell at the potentials that favour it least, of those that the two crystals allow with the difference between the two mixed elements held as given. A relaxation has settled once its forces are under 0.12 eV/Å and the next step promises under 0.03 eV, or once they are under 0.35 eV/Å and two steps have gained under 0.03 eV.", "check_against_measurements": {"summary": "This method failed its comparison with measurements on such contacts. Against 47 published barriers of cleanly laid contacts on III–V crystals, nearly all pure metals and two on an antimony-covered face, it was 0.30 eV off (root mean square), and 0.19 eV too low on average. The difference between two contacts on one crystal was 0.22 eV off, which is worse than the 0.17 eV of predicting none, though the difference between two semiconductors under one metal did beat that. These compounds, the ordered alloys and interface energies are unchecked. So these values are this method's, and aren't known to be a real contact's.", "properties": {}}, "notes": ["arsenic's chemical potential is against its layers as r²SCAN relaxed them, which lie much further apart than in grey arsenic", "every interface is clean and at 0 K; the search lets the outer 3 to 4 Å of each crystal mix, which for a reactive metal can take up most or all of the contact, as that may be only 11 Å thick", "the search is short and can miss the lowest arrangement, and the barriers have no image lowering or band bending", "the k-mesh is shifted to leave out the zone's centre, so states at a band's very edge aren't sampled; a negative barrier means that the Fermi level lies in the band, and its size is rough", "VASP supplied the band edges' small steps from the k-mesh to the true extrema, and the spin–orbit shift", "the two mixed elements' chemical potentials differ as the energies of formation of InAs and AlAs do, or as nearly as the contact allows", "InAlAs₂ is an ordered crystal, which stands for the alloy with equal parts"], "caution": "Some of these results are doubtful; see the notes after them.", "electron_barrier_eV": 0.68, "hole_barrier_eV": 0.68, "hse06_band_gap_eV": 1.36, "interface_energy_J_per_m2": -0.26, "interface_energy_with_no_reservoir_J_per_m2": -0.09, "values_are": "means over the cells", "cells_without_a_result": 0, "barrier_standard_error_eV": 0.11, "barrier_standard_error_is": "from the difference between a cell's two interfaces", "chemical_potentials_against_the_elements_eV": {"In": -0.37, "Al": -0.85, "As": -0.37, "Pt": -0.08, "Pb": -0.24}, "cells": [{"contact_face": "(100)", "contact_strains_percent": [1.5, 1.5], "area_angstrom2": 86.3, "formula": "Al23As40In21Pb15Pt57", "electron_barrier_eV": 0.71, "hole_barrier_eV": 0.65, "interface_energy_J_per_m2": -0.4, "rough_electron_barriers_at_the_semiconductors_upper_and_lower_faces_from_the_field_in_its_middle_eV": [0.64, 0.77], "depth_of_the_deepest_atom_whose_bonding_differs_from_the_bulks_angstrom": 4.4, "k_mesh": [4, 4, 1], "largest_force_eV_per_angstrom": 0.073, "relaxation_settled": true, "thickest_mixed_layer_angstrom": 5.4, "contact_atoms": 72, "contact_atoms_over_3.6_angstrom_from_the_semiconductors": 29, "structure_from_the_learned_potential": {"lattice_angstrom": [[4.156, 8.311, 0.0], [-8.311, 4.156, 0.0], [4.712, -2.059, 38.482]], "species": ["Al", "Pb", "Pb", "Pt", "Pt", "Pb", "Pb", "Pt", "Pb", "Pt", "Al", "Pt", "Pt", "As", "Pt", "Al", "Pt", "Pt", "Al", "Pt", "Al", "Pt", "As", "Pt", "Pt", "As", "As", "Pt", "Pt", "As", "Pt", "In", "In", "In", "In", "In", "As", "As", "As", "As", "As", "Al", "Al", "Al", "Al", "Al", "As", "As", "As", "As", "As", "In", "In", "In", "In", "In", "As", "As", "As", "As", "As", "Al", "Al", "Al", "Al", "Al", "As", "As", "As", "As", "As", "In", "In", "In", "In", "In", "As", "As", "As", "As", "As", "Al", "Al", "Al", "Al", "Al", "As", "As", "As", "As", "As", "In", "Pt", "In", "In", "In", "In", "As", "As", "As", "Pt", "Pt", "Pt", "Pt", "Pt", "Pt", "Pt", "Pt", "As", "Al", "Al", "As", "Al", "Pt", "Pt", "In", "Pb", "Pt", "Pt", "Pt", "Pb", "Pb", "Pt", "Pt", "Pb", "Pb", "Pt", "Pt", "Pt", "Pt", "Pt", "Pt", "Pt", "Pt", "Pt", "Pt", "Pt", "Pb", "Pt", "Pb", "Pt", "Pb", "Pt", "Pb", "Pt", "Pb", "Pt", "Pt", "Pt", "Pt", "Pt", "Pt", "Pt", "Pt", "Pt", "Pt"], "cartesian_positions_angstrom": [[-2.923, 12.028, -17.404], [-0.644, 8.85, -16.927], [-4.095, 6.668, -16.837], [-4.402, 3.428, -17.04], [-3.435, 9.548, -16.952], [2.115, 5.817, -16.662], [-1.688, 1.552, -16.329], [-7.194, 6.033, -16.45], [-1.188, 5.015, -16.476], [-3.771, 11.823, -15.033], [-5.51, 4.176, -14.963], [-1.723, 7.333, -14.838], [1.134, 7.813, -14.905], [-6.624, 7.254, -14.422], [-2.959, 3.634, -14.723], [-3.154, 9.442, -14.482], [-0.468, 2.218, -13.68], [-4.318, 6.243, -14.04], [0.017, 9.695, -13.696], [2.922, 6.24, -13.313], [0.186, 6.612, -12.959], [-1.892, 11.111, -12.831], [4.184, 8.351, -12.662], [-1.998, 5.518, -12.733], [-1.842, 8.353, -12.283], [-4.395, 8.26, -12.473], [-0.895, 3.637, -11.749], [1.423, 4.386, -12.04], [1.716, 8.516, -12.182], [-4.892, 4.849, -12.087], [-3.266, 3.008, -12.016], [2.023, 6.436, -10.336], [-6.227, 6.573, -10.282], [-1.957, 10.096, -10.272], [-2.033, 6.592, -10.231], [-2.137, 1.601, -9.942], [-0.067, 10.388, -8.467], [-4.141, 10.404, -8.754], [-4.134, 6.308, -8.649], [0.009, 6.261, -8.591], [0.061, 2.006, -8.587], [-4.15, 4.229, -7.261], [-4.175, 8.369, -7.295], [0.054, -0.063, -7.27], [-0.01, 4.146, -7.286], [-0.017, 8.288, -7.165], [-6.211, 4.155, -5.898], [-6.243, 8.316, -5.924], [2.116, 8.302, -5.906], [-2.074, 4.161, -5.918], [-2.122, 8.314, -5.888], [-2.078, 10.389, -4.298], [-6.233, 6.233, -4.298], [2.078, 6.233, -4.298], [-2.078, 2.078, -4.298], [-2.078, 6.233, -4.298], [-4.156, 2.078, -2.695], [-4.156, 6.233, -2.695], [-4.156, 10.389, -2.695], [0.0, 2.078, -2.695], [0.0, 6.233, -2.695], [-4.156, 4.156, -1.348], [-4.156, 8.311, -1.348], [0.0, 0.0, -1.348], [0.0, 4.156, -1.348], [0.0, 8.311, -1.348], [-6.233, 4.156, 0.0], [-6.233, 8.311, 0.0], [2.078, 8.311, 0.0], [-2.078, 4.156, 0.0], [-2.078, 8.311, 0.0], [-2.078, 10.389, 1.603], [-6.233, 6.233, 1.603], [2.078, 6.233, 1.603], [-2.078, 2.078, 1.603], [-2.078, 6.233, 1.603], [-4.156, 2.078, 3.206], [-4.156, 6.233, 3.206], [-4.156, 10.389, 3.206], [0.0, 2.078, 3.206], [0.0, 6.233, 3.206], [-4.156, 4.156, 4.554], [-4.156, 8.311, 4.554], [0.0, 0.0, 4.554], [0.0, 4.156, 4.554], [0.0, 8.311, 4.554], [-6.246, 4.306, 5.92], [-6.249, 8.226, 5.898], [2.073, 8.24, 5.9], [-2.059, 4.194, 5.887], [-2.065, 8.258, 6.01], [-2.39, 2.054, 7.397], [-6.359, 6.281, 7.45], [-1.565, 6.042, 7.737], [-2.025, 10.473, 7.532], [-4.15, 7.782, 8.026], [2.133, 6.212, 7.615], [0.983, 3.468, 9.279], [-5.661, 4.915, 9.37], [-8.568, 4.155, 9.192], [0.362, 5.785, 9.56], [-4.232, 2.966, 9.174], [-4.028, 10.087, 9.478], [-1.442, 3.65, 9.638], [-3.43, 5.83, 9.838], [-2.289, 1.148, 10.037], [-6.074, 6.661, 11.268], [-1.432, 7.694, 10.513], [1.017, 7.57, 11.164], [-0.281, 1.924, 11.213], [-1.617, 10.146, 10.801], [-3.948, 8.082, 11.04], [-1.404, 5.401, 11.408], [-7.087, 3.95, 11.208], [2.318, 5.474, 11.536], [-3.428, 3.472, 11.655], [-4.208, 11.039, 13.353], [1.228, 7.193, 13.616], [0.426, 1.504, 13.539], [-5.449, 2.549, 13.269], [-1.638, 7.848, 13.443], [0.752, 4.311, 13.524], [-2.07, 4.885, 13.666], [-4.554, 8.181, 13.508], [-2.428, 1.646, 13.67], [-4.99, 5.36, 13.553], [-1.09, 0.135, 15.575], [-0.08, 8.95, 15.538], [-3.768, 3.578, 15.534], [-6.562, 4.019, 15.562], [-6.208, 6.909, 15.596], [-0.829, 3.125, 15.583], [-0.436, 6.065, 15.618], [-3.345, 6.538, 15.577], [-2.91, 9.472, 15.435], [2.491, 5.598, 15.54], [1.279, 7.318, 17.474], [-2.485, 1.9, 17.503], [-5.376, 2.304, 17.519], [-4.894, 5.301, 17.778], [0.48, 1.482, 17.552], [0.809, 4.379, 17.597], [-2.108, 4.812, 17.62], [-1.784, 7.689, 17.63], [-4.604, 8.118, 17.644], [-4.08, 10.949, 17.571], [-1.206, 0.212, 19.432], [-0.026, 8.966, 19.541], [-3.793, 3.398, 19.664], [-6.595, 3.932, 19.588], [-6.34, 6.914, 19.697], [-0.921, 3.176, 19.659], [-0.326, 6.137, 19.514], [-2.949, 6.018, 20.215], [-2.847, 9.36, 19.642], [2.493, 5.615, 19.593]]}, "structure_relaxed_in_r2scan": {"lattice_angstrom": [[4.156, 8.311, 0.0], [-8.311, 4.156, 0.0], [4.644, -2.189, 38.522]], "species": ["Al", "Pb", "Pb", "Pt", "Pt", "Pb", "Pb", "Pt", "Pb", "Pt", "Al", "Pt", "Pt", "As", "Pt", "Al", "Pt", "Pt", "Al", "Pt", "Al", "Pt", "As", "Pt", "Pt", "As", "As", "Pt", "Pt", "As", "Pt", "In", "In", "In", "In", "In", "As", "As", "As", "As", "As", "Al", "Al", "Al", "Al", "Al", "As", "As", "As", "As", "As", "In", "In", "In", "In", "In", "As", "As", "As", "As", "As", "Al", "Al", "Al", "Al", "Al", "As", "As", "As", "As", "As", "In", "In", "In", "In", "In", "As", "As", "As", "As", "As", "Al", "Al", "Al", "Al", "Al", "As", "As", "As", "As", "As", "In", "Pt", "In", "In", "In", "In", "As", "As", "As", "Pt", "Pt", "Pt", "Pt", "Pt", "Pt", "Pt", "Pt", "As", "Al", "Al", "As", "Al", "Pt", "Pt", "In", "Pb", "Pt", "Pt", "Pt", "Pb", "Pb", "Pt", "Pt", "Pb", "Pb", "Pt", "Pt", "Pt", "Pt", "Pt", "Pt", "Pt", "Pt", "Pt", "Pt", "Pt", "Pb", "Pt", "Pb", "Pt", "Pb", "Pt", "Pb", "Pt", "Pb", "Pt", "Pt", "Pt", "Pt", "Pt", "Pt", "Pt", "Pt", "Pt", "Pt"], "cartesian_positions_angstrom": [[-2.854, 12.164, -17.443], [-0.553, 9.002, -16.902], [-4.107, 6.808, -16.857], [-4.356, 3.55, -17.172], [-3.363, 9.676, -17.038], [2.203, 5.967, -16.674], [-1.581, 1.717, -16.18], [-7.109, 6.214, -16.578], [-1.147, 5.253, -16.618], [-3.687, 12.002, -15.077], [-5.396, 4.114, -15.002], [-1.687, 7.396, -14.804], [1.126, 7.875, -14.934], [-6.713, 7.039, -14.355], [-2.873, 3.902, -14.936], [-3.046, 9.557, -14.555], [-0.418, 1.907, -13.37], [-4.291, 6.24, -14.086], [-0.138, 9.346, -13.456], [2.89, 6.158, -13.708], [0.218, 6.537, -12.97], [-1.76, 11.107, -12.81], [4.265, 7.967, -12.551], [-2.01, 5.508, -12.696], [-2.013, 8.278, -12.202], [-4.441, 8.294, -12.664], [-0.803, 3.68, -11.723], [1.522, 4.371, -12.041], [1.801, 8.369, -12.16], [-4.687, 4.803, -12.112], [-3.075, 2.901, -12.409], [1.94, 6.413, -10.275], [-6.195, 6.578, -10.268], [-2.071, 10.059, -10.248], [-2.063, 6.561, -10.164], [-2.183, 1.665, -10.056], [-0.094, 10.384, -8.514], [-4.207, 10.382, -8.702], [-4.167, 6.276, -8.591], [-0.036, 6.234, -8.526], [0.025, 1.993, -8.631], [-4.179, 4.182, -7.242], [-4.199, 8.353, -7.26], [0.024, -0.054, -7.274], [-0.034, 4.102, -7.274], [-0.034, 8.304, -7.172], [-6.241, 4.151, -5.889], [-6.269, 8.309, -5.907], [2.095, 8.309, -5.902], [-2.096, 4.15, -5.906], [-2.131, 8.317, -5.878], [-2.078, 10.389, -4.298], [-6.233, 6.233, -4.298], [2.078, 6.233, -4.298], [-2.078, 2.078, -4.298], [-2.078, 6.233, -4.298], [-4.156, 2.078, -2.695], [-4.156, 6.233, -2.695], [-4.156, 10.389, -2.695], [0.0, 2.078, -2.695], [0.0, 6.233, -2.695], [-4.156, 4.156, -1.348], [-4.156, 8.311, -1.348], [0.0, 0.0, -1.348], [0.0, 4.156, -1.348], [0.0, 8.311, -1.348], [-6.233, 4.156, 0.0], [-6.233, 8.311, 0.0], [2.078, 8.311, 0.0], [-2.078, 4.156, 0.0], [-2.078, 8.311, 0.0], [-2.078, 10.389, 1.603], [-6.233, 6.233, 1.603], [2.078, 6.233, 1.603], [-2.078, 2.078, 1.603], [-2.078, 6.233, 1.603], [-4.156, 2.078, 3.206], [-4.156, 6.233, 3.206], [-4.156, 10.389, 3.206], [0.0, 2.078, 3.206], [0.0, 6.233, 3.206], [-4.156, 4.156, 4.554], [-4.156, 8.311, 4.554], [0.0, 0.0, 4.554], [0.0, 4.156, 4.554], [0.0, 8.311, 4.554], [-6.251, 4.292, 5.911], [-6.24, 8.217, 5.911], [2.072, 8.246, 5.883], [-2.053, 4.193, 5.891], [-2.063, 8.247, 6.009], [-2.307, 2.044, 7.4], [-6.322, 6.258, 7.474], [-1.562, 6.051, 7.744], [-2.039, 10.453, 7.532], [-4.177, 7.828, 8.061], [2.081, 6.219, 7.609], [1.031, 3.446, 9.326], [-5.493, 4.848, 9.314], [-8.552, 4.163, 9.104], [0.367, 5.748, 9.58], [-4.23, 2.773, 9.192], [-4.06, 10.122, 9.525], [-1.444, 3.639, 9.679], [-3.409, 5.905, 9.848], [-2.222, 1.102, 10.05], [-6.078, 6.735, 11.382], [-1.337, 7.717, 10.593], [1.065, 7.562, 11.184], [-0.272, 1.952, 11.246], [-1.678, 10.153, 10.893], [-3.867, 8.123, 11.046], [-1.45, 5.393, 11.403], [-7.053, 4.042, 11.146], [2.264, 5.459, 11.618], [-3.47, 3.483, 11.658], [-4.21, 11.13, 13.303], [1.214, 7.278, 13.654], [0.464, 1.557, 13.567], [-5.468, 2.552, 13.331], [-1.681, 7.794, 13.464], [0.708, 4.358, 13.604], [-2.109, 4.905, 13.666], [-4.517, 8.22, 13.497], [-2.409, 1.72, 13.706], [-4.991, 5.369, 13.622], [-0.989, 0.146, 15.554], [-0.19, 9.017, 15.434], [-3.732, 3.647, 15.631], [-6.49, 4.107, 15.674], [-6.208, 6.954, 15.654], [-0.853, 3.124, 15.643], [-0.475, 6.097, 15.616], [-3.366, 6.595, 15.622], [-2.984, 9.579, 15.39], [2.476, 5.633, 15.534], [1.25, 7.454, 17.343], [-2.533, 1.922, 17.521], [-5.382, 2.277, 17.522], [-4.887, 5.373, 17.909], [0.46, 1.549, 17.598], [0.826, 4.472, 17.588], [-2.113, 4.894, 17.622], [-1.78, 7.746, 17.632], [-4.599, 8.192, 17.632], [-4.064, 10.99, 17.6], [-1.249, 0.21, 19.388], [-0.062, 8.962, 19.567], [-3.854, 3.394, 19.704], [-6.587, 3.913, 19.577], [-6.422, 7.028, 19.671], [-0.985, 3.174, 19.584], [-0.312, 6.152, 19.474], [-2.936, 6.1, 20.274], [-2.894, 9.301, 19.676], [2.519, 5.678, 19.596]]}}, {"contact_face": "(100)", "contact_strains_percent": [1.5, 1.5], "area_angstrom2": 69.1, "formula": "Al18As34In16Pb13Pt44", "electron_barrier_eV": 0.57, "hole_barrier_eV": 0.79, "interface_energy_J_per_m2": -0.3, "rough_electron_barriers_at_the_semiconductors_upper_and_lower_faces_from_the_field_in_its_middle_eV": [0.67, 0.47], "depth_of_the_deepest_atom_whose_bonding_differs_from_the_bulks_angstrom": 4.1, "k_mesh": [4, 4, 1], "largest_force_eV_per_angstrom": 0.213, "relaxation_settled": true, "thickest_mixed_layer_angstrom": 3.8, "contact_atoms": 57, "contact_atoms_over_3.6_angstrom_from_the_semiconductors": 24, "structure_from_the_learned_potential": {"lattice_angstrom": [[8.311, 0.0, 0.0], [0.0, 8.311, 0.0], [-3.74, 3.832, 38.539]], "species": ["Pt", "Pt", "Pb", "Pt", "Pb", "Pb", "Pt", "Pb", "Pt", "Pt", "As", "As", "As", "Pt", "In", "Pt", "Pt", "In", "Pt", "Al", "Pb", "In", "In", "As", "As", "As", "Pt", "Al", "Al", "Al", "Al", "As", "As", "As", "As", "As", "In", "In", "In", "In", "As", "As", "As", "As", "Al", "Al", "Al", "Al", "As", "As", "As", "As", "In", "In", "In", "In", "As", "As", "As", "As", "Al", "Al", "Al", "Al", "As", "As", "As", "As", "In", "In", "In", "In", "As", "Pt", "As", "As", "Pt", "As", "Pt", "Al", "Al", "Pt", "Al", "Al", "Pt", "Pt", "Pt", "Pt", "Pt", "Al", "As", "As", "As", "Pb", "Pb", "Pb", "Pb", "Pt", "Pt", "Pt", "Pt", "Pt", "Pt", "Pt", "Pt", "Pt", "Pt", "Pt", "Pt", "Pt", "Pb", "Pt", "Pb", "Pt", "Pb", "Pt", "Pb", "Pt", "Pt", "Pt", "Pt", "Pt", "Pt", "Pt", "Pt"], "cartesian_positions_angstrom": [[3.678, 1.528, -15.195], [7.937, 5.801, -15.214], [1.692, 3.518, -14.872], [3.771, 5.786, -15.135], [5.821, 3.726, -15.005], [5.75, 7.769, -15.063], [7.876, 1.627, -15.013], [1.639, 7.866, -15.001], [1.902, 5.588, -13.048], [5.645, 1.593, -13.155], [3.316, 0.885, -12.634], [7.817, 5.596, -12.803], [4.318, 5.65, -12.701], [7.713, 7.977, -12.995], [8.217, 2.275, -12.139], [6.123, 4.134, -11.96], [3.61, 7.301, -11.068], [0.954, 7.702, -10.826], [2.135, 1.841, -10.502], [4.439, 2.61, -11.15], [1.953, 4.636, -10.411], [6.084, 0.001, -10.815], [6.214, 5.1, -9.499], [3.971, 6.242, -8.714], [8.379, 6.272, -8.609], [8.579, 2.042, -8.735], [6.249, 2.348, -9.498], [0.018, 0.054, -7.255], [0.097, 4.096, -7.275], [4.133, 8.256, -7.256], [4.078, 4.127, -7.285], [3.951, 2.018, -8.608], [6.232, 0.01, -5.935], [6.242, 4.154, -5.987], [2.076, -0.011, -5.886], [2.089, 4.163, -5.853], [6.233, 6.233, -4.298], [6.233, 2.078, -4.298], [2.078, 6.233, -4.298], [2.078, 2.078, -4.298], [0.0, 6.233, -2.695], [0.0, 2.078, -2.695], [4.156, 6.233, -2.695], [4.156, 2.078, -2.695], [0.0, 0.0, -1.348], [0.0, 4.156, -1.348], [4.156, 8.311, -1.348], [4.156, 4.156, -1.348], [6.233, 0.0, 0.0], [6.233, 4.156, 0.0], [2.078, 0.0, 0.0], [2.078, 4.156, 0.0], [6.233, 6.233, 1.603], [6.233, 2.078, 1.603], [2.078, 6.233, 1.603], [2.078, 2.078, 1.603], [0.0, 6.233, 3.206], [0.0, 2.078, 3.206], [4.156, 6.233, 3.206], [4.156, 2.078, 3.206], [0.0, 0.0, 4.554], [0.0, 4.156, 4.554], [4.156, 8.311, 4.554], [4.156, 4.156, 4.554], [6.224, -0.062, 5.941], [6.255, 4.136, 5.944], [2.064, 0.117, 5.889], [2.077, 4.042, 5.884], [2.11, 6.224, 7.23], [6.118, 2.029, 7.575], [2.27, 2.081, 7.687], [6.282, 6.163, 7.659], [4.425, 4.642, 9.413], [4.223, 2.194, 9.41], [0.028, 1.903, 9.37], [0.18, 5.565, 9.408], [2.538, 6.422, 9.77], [4.356, 8.127, 9.839], [6.82, 7.5, 9.946], [0.958, 8.155, 10.657], [6.383, 1.472, 11.34], [8.135, 3.634, 11.305], [2.349, 4.443, 11.313], [6.422, 5.595, 11.429], [2.282, 1.987, 11.534], [4.951, 3.57, 11.712], [4.951, 7.686, 12.259], [2.21, 6.699, 12.523], [7.732, 7.871, 12.623], [0.37, 1.786, 13.033], [4.117, 1.571, 13.051], [0.17, 5.439, 13.129], [4.261, 5.478, 13.213], [6.252, 3.316, 15.103], [6.216, 7.561, 15.163], [2.096, 7.59, 15.214], [2.095, 3.397, 15.239], [8.32, 1.321, 15.413], [4.159, 1.341, 15.512], [8.204, 5.361, 15.545], [4.238, 5.368, 15.626], [2.065, 5.457, 17.377], [4.17, 3.336, 17.482], [2.072, 1.286, 17.393], [4.155, 7.539, 17.394], [6.254, 5.418, 17.486], [8.305, 3.303, 17.413], [6.243, 1.266, 17.39], [8.32, 7.506, 17.343], [4.141, 5.479, 19.455], [2.079, 3.372, 19.399], [4.145, 1.236, 19.468], [2.078, 7.495, 19.423], [8.32, 5.429, 19.423], [6.222, 3.312, 19.425], [8.335, 1.225, 19.406], [6.24, 7.52, 19.403], [2.072, 5.434, 21.465], [4.144, 3.392, 21.413], [2.075, 1.261, 21.436], [4.202, 7.484, 21.531], [6.199, 5.418, 21.436], [8.286, 3.319, 21.362], [6.28, 1.228, 21.455], [8.285, 7.483, 21.469]]}, "structure_relaxed_in_r2scan": {"lattice_angstrom": [[8.311, 0.0, 0.0], [0.0, 8.311, 0.0], [-3.755, 3.932, 38.516]], "species": ["Pt", "Pt", "Pb", "Pt", "Pb", "Pb", "Pt", "Pb", "Pt", "Pt", "As", "As", "As", "Pt", "In", "Pt", "Pt", "In", "Pt", "Al", "Pb", "In", "In", "As", "As", "As", "Pt", "Al", "Al", "Al", "Al", "As", "As", "As", "As", "As", "In", "In", "In", "In", "As", "As", "As", "As", "Al", "Al", "Al", "Al", "As", "As", "As", "As", "In", "In", "In", "In", "As", "As", "As", "As", "Al", "Al", "Al", "Al", "As", "As", "As", "As", "In", "In", "In", "In", "As", "Pt", "As", "As", "Pt", "As", "Pt", "Al", "Al", "Pt", "Al", "Al", "Pt", "Pt", "Pt", "Pt", "Pt", "Al", "As", "As", "As", "Pb", "Pb", "Pb", "Pb", "Pt", "Pt", "Pt", "Pt", "Pt", "Pt", "Pt", "Pt", "Pt", "Pt", "Pt", "Pt", "Pt", "Pb", "Pt", "Pb", "Pt", "Pb", "Pt", "Pb", "Pt", "Pt", "Pt", "Pt", "Pt", "Pt", "Pt", "Pt"], "cartesian_positions_angstrom": [[3.662, 1.37, -15.194], [7.989, 5.629, -15.27], [1.734, 3.399, -14.991], [3.822, 5.726, -15.18], [5.828, 3.621, -15.038], [5.799, 7.709, -15.044], [7.898, 1.545, -15.025], [1.603, 7.751, -15.049], [1.903, 5.474, -13.216], [5.66, 1.561, -13.13], [3.326, 0.904, -12.661], [7.842, 5.574, -12.84], [4.282, 5.595, -12.745], [7.754, 7.974, -12.957], [8.254, 2.313, -12.217], [6.117, 4.16, -12.006], [3.574, 7.284, -11.143], [0.957, 7.762, -10.767], [2.14, 1.89, -10.529], [4.482, 2.605, -11.135], [1.914, 4.675, -10.457], [6.091, -0.054, -10.795], [6.237, 5.045, -9.522], [3.984, 6.263, -8.772], [8.374, 6.275, -8.577], [8.593, 2.062, -8.725], [6.26, 2.278, -9.457], [-0.002, 0.068, -7.248], [0.103, 4.103, -7.268], [4.115, 8.273, -7.294], [4.065, 4.152, -7.312], [3.939, 2.044, -8.628], [6.204, 0.01, -5.934], [6.232, 4.155, -5.979], [2.07, -0.01, -5.888], [2.095, 4.165, -5.85], [6.233, 6.233, -4.298], [6.233, 2.078, -4.298], [2.078, 6.233, -4.298], [2.078, 2.078, -4.298], [0.0, 6.233, -2.695], [0.0, 2.078, -2.695], [4.156, 6.233, -2.695], [4.156, 2.078, -2.695], [0.0, 0.0, -1.348], [0.0, 4.156, -1.348], [4.156, 8.311, -1.348], [4.156, 4.156, -1.348], [6.233, 0.0, 0.0], [6.233, 4.156, 0.0], [2.078, 0.0, 0.0], [2.078, 4.156, 0.0], [6.233, 6.233, 1.603], [6.233, 2.078, 1.603], [2.078, 6.233, 1.603], [2.078, 2.078, 1.603], [0.0, 6.233, 3.206], [0.0, 2.078, 3.206], [4.156, 6.233, 3.206], [4.156, 2.078, 3.206], [0.0, 0.0, 4.554], [0.0, 4.156, 4.554], [4.156, 8.311, 4.554], [4.156, 4.156, 4.554], [6.22, -0.059, 5.942], [6.252, 4.195, 5.948], [2.063, 0.098, 5.898], [2.076, 4.013, 5.886], [1.981, 6.197, 7.244], [6.142, 2.068, 7.537], [2.288, 2.052, 7.72], [6.179, 6.213, 7.739], [4.367, 4.658, 9.392], [4.272, 2.223, 9.426], [-0.009, 1.93, 9.326], [0.219, 5.685, 9.392], [2.593, 6.583, 9.76], [4.447, 8.183, 9.871], [6.902, 7.575, 9.992], [1.069, 8.323, 10.698], [6.425, 1.529, 11.355], [8.164, 3.694, 11.247], [2.287, 4.619, 11.255], [6.488, 5.666, 11.469], [2.366, 2.214, 11.621], [5.009, 3.622, 11.67], [5.002, 7.702, 12.318], [2.278, 6.79, 12.558], [7.8, 7.976, 12.635], [0.393, 1.895, 12.983], [4.196, 1.585, 13.033], [0.222, 5.512, 13.126], [4.275, 5.489, 13.184], [6.299, 3.304, 15.112], [6.252, 7.485, 15.138], [2.104, 7.588, 15.251], [2.096, 3.35, 15.285], [8.314, 1.301, 15.342], [4.204, 1.39, 15.472], [8.26, 5.278, 15.532], [4.269, 5.206, 15.582], [2.098, 5.45, 17.358], [4.164, 3.254, 17.536], [2.09, 1.228, 17.394], [4.209, 7.49, 17.295], [6.265, 5.374, 17.467], [8.29, 3.223, 17.426], [6.256, 1.202, 17.372], [8.314, 7.482, 17.3], [4.131, 5.448, 19.384], [2.064, 3.33, 19.373], [4.168, 1.127, 19.454], [2.104, 7.465, 19.391], [8.358, 5.412, 19.353], [6.233, 3.261, 19.384], [8.358, 1.14, 19.399], [6.255, 7.456, 19.378], [2.077, 5.373, 21.44], [4.139, 3.348, 21.33], [2.098, 1.284, 21.413], [4.193, 7.406, 21.457], [6.202, 5.348, 21.354], [8.277, 3.305, 21.288], [6.311, 1.195, 21.378], [8.332, 7.414, 21.427]]}}, {"contact_face": "(110)", "contact_strains_percent": [1.5, -4.3], "area_angstrom2": 69.1, "formula": "Al18As30In16Pb12Pt41", "electron_barrier_eV": 0.78, "hole_barrier_eV": 0.58, "interface_energy_J_per_m2": -0.07, "rough_electron_barriers_at_the_semiconductors_upper_and_lower_faces_from_the_field_in_its_middle_eV": [1.08, 0.47], "depth_of_the_deepest_atom_whose_bonding_differs_from_the_bulks_angstrom": 5.8, "k_mesh": [4, 2, 1], "largest_force_eV_per_angstrom": 0.086, "relaxation_settled": true, "thickest_mixed_layer_angstrom": 4.9, "contact_atoms": 53, "contact_atoms_over_3.6_angstrom_from_the_semiconductors": 21, "structure_from_the_learned_potential": {"lattice_angstrom": [[4.156, 4.156, 0.0], [-8.311, 8.311, 0.0], [-0.722, 3.588, 36.921]], "species": ["Pt", "Pt", "Pb", "Pb", "Pt", "Pt", "Pt", "Al", "Pb", "Al", "Pt", "Pt", "Pt", "Al", "Pt", "Pt", "Pt", "Pt", "Pt", "As", "Pt", "As", "As", "Al", "Pt", "In", "In", "In", "In", "As", "As", "As", "As", "Al", "Al", "Al", "Al", "As", "As", "As", "As", "In", "In", "In", "In", "As", "As", "As", "As", "Al", "Al", "Al", "Al", "As", "As", "As", "As", "In", "In", "In", "In", "As", "As", "As", "As", "Al", "Al", "Al", "Al", "As", "As", "As", "As", "In", "In", "In", "As", "As", "In", "As", "Pt", "Pt", "Pt", "Pt", "Al", "Pt", "Pt", "Al", "Pb", "Pb", "Pb", "Pt", "Pt", "Pt", "Pt", "Pt", "Pt", "Pt", "Pt", "Pb", "Pb", "Pb", "Pt", "Pt", "Pt", "Pt", "Pt", "Pt", "Pt", "Pt", "Pt", "Pb", "Pb", "Pb", "Pt", "Pt", "Pt"], "cartesian_positions_angstrom": [[-6.551, 9.88, -17.526], [-4.664, 11.907, -17.475], [0.059, 5.173, -17.066], [-3.379, 8.595, -16.439], [-0.87, 7.669, -16.124], [-0.648, 1.983, -16.11], [-2.456, 3.993, -15.668], [-7.238, 8.316, -15.692], [2.466, 2.802, -14.949], [-1.882, 6.087, -14.537], [-4.403, 5.487, -14.341], [0.018, 4.22, -14.428], [-5.168, 8.161, -14.338], [1.786, 6.181, -14.19], [-3.067, 10.387, -14.148], [0.059, 1.189, -13.645], [-2.801, 7.4, -12.604], [-0.239, 6.308, -12.571], [-2.405, 4.236, -12.368], [-6.774, 7.961, -12.324], [1.936, 4.489, -12.252], [-4.289, 9.249, -12.286], [-0.801, 8.744, -12.194], [-0.136, 3.286, -12.13], [0.14, 1.195, -10.89], [1.771, 6.448, -10.381], [2.423, 2.601, -10.458], [-2.093, 5.997, -10.352], [-6.123, 6.275, -10.211], [-4.101, 10.419, -8.603], [-4.067, 6.264, -8.594], [-0.104, 6.27, -8.606], [-0.102, 2.048, -8.599], [-0.008, 8.339, -7.236], [-4.148, 8.339, -7.255], [0.001, 0.017, -7.232], [0.022, 4.162, -7.316], [-2.079, 8.324, -5.902], [-6.223, 8.316, -5.908], [2.066, 4.146, -5.912], [-2.056, 4.149, -5.93], [-2.078, 6.233, -4.298], [-6.233, 6.233, -4.298], [2.078, 2.078, -4.298], [2.078, 6.233, -4.298], [0.0, 6.233, -2.695], [-4.156, 6.233, -2.695], [-4.156, 10.389, -2.695], [0.0, 2.078, -2.695], [0.0, 8.311, -1.348], [-4.156, 8.311, -1.348], [0.0, 0.0, -1.348], [0.0, 4.156, -1.348], [-2.078, 8.311, 0.0], [-6.233, 8.311, 0.0], [2.078, 4.156, 0.0], [-2.078, 4.156, 0.0], [-2.078, 6.233, 1.603], [-6.233, 6.233, 1.603], [2.078, 2.078, 1.603], [2.078, 6.233, 1.603], [0.0, 6.233, 3.206], [-4.156, 6.233, 3.206], [-4.156, 10.389, 3.206], [0.0, 2.078, 3.206], [0.0, 8.311, 4.554], [-4.156, 8.311, 4.554], [0.0, 0.0, 4.554], [0.0, 4.156, 4.554], [-2.096, 8.135, 5.9], [-6.201, 8.366, 5.908], [2.061, 3.984, 5.957], [-2.051, 4.264, 5.872], [-2.654, 10.276, 7.238], [2.059, 6.251, 7.296], [-1.794, 6.182, 7.746], [-5.075, 8.59, 8.185], [3.631, 3.708, 8.701], [0.387, 3.963, 9.017], [-3.866, 4.9, 9.169], [0.326, 6.585, 9.351], [-6.192, 10.238, 9.562], [-5.541, 6.569, 9.554], [-0.926, 1.77, 9.736], [-3.734, 10.043, 10.169], [-7.401, 8.182, 10.793], [0.036, 8.542, 11.499], [1.647, 6.654, 11.608], [-1.436, 5.711, 11.754], [-4.343, 7.95, 11.975], [1.339, 2.839, 12.105], [-2.307, 10.116, 12.175], [3.279, 4.95, 12.443], [-6.58, 8.652, 13.519], [0.786, 5.242, 13.599], [-1.14, 3.315, 13.599], [-1.848, 7.827, 13.583], [-4.624, 10.65, 13.632], [-3.892, 5.9, 13.739], [3.418, 4.772, 15.186], [0.566, 7.625, 15.028], [-2.213, 10.374, 15.105], [1.339, 2.667, 15.122], [-1.518, 5.565, 15.181], [-4.268, 8.312, 15.159], [-4.599, 10.612, 16.733], [-6.585, 8.562, 16.698], [0.938, 5.083, 16.525], [-1.067, 3.102, 16.534], [-1.937, 8.001, 16.644], [-3.98, 5.992, 16.698], [1.337, 2.636, 18.16], [-1.594, 5.591, 18.093], [-4.209, 8.297, 18.501], [3.401, 4.812, 18.059], [0.61, 7.532, 17.832], [-2.248, 10.371, 18.2]]}, "structure_relaxed_in_r2scan": {"lattice_angstrom": [[4.156, 4.156, 0.0], [-8.311, 8.311, 0.0], [-0.666, 3.626, 36.977]], "species": ["Pt", "Pt", "Pb", "Pb", "Pt", "Pt", "Pt", "Al", "Pb", "Al", "Pt", "Pt", "Pt", "Al", "Pt", "Pt", "Pt", "Pt", "Pt", "As", "Pt", "As", "As", "Al", "Pt", "In", "In", "In", "In", "As", "As", "As", "As", "Al", "Al", "Al", "Al", "As", "As", "As", "As", "In", "In", "In", "In", "As", "As", "As", "As", "Al", "Al", "Al", "Al", "As", "As", "As", "As", "In", "In", "In", "In", "As", "As", "As", "As", "Al", "Al", "Al", "Al", "As", "As", "As", "As", "In", "In", "In", "As", "As", "In", "As", "Pt", "Pt", "Pt", "Pt", "Al", "Pt", "Pt", "Al", "Pb", "Pb", "Pb", "Pt", "Pt", "Pt", "Pt", "Pt", "Pt", "Pt", "Pt", "Pb", "Pb", "Pb", "Pt", "Pt", "Pt", "Pt", "Pt", "Pt", "Pt", "Pt", "Pt", "Pb", "Pb", "Pb", "Pt", "Pt", "Pt"], "cartesian_positions_angstrom": [[-6.58, 9.884, -17.539], [-4.701, 11.938, -17.496], [0.212, 5.203, -16.99], [-3.378, 8.517, -16.392], [-0.878, 7.677, -16.034], [-0.699, 1.933, -16.127], [-2.471, 3.942, -15.652], [-7.244, 8.311, -15.718], [2.489, 2.782, -15.024], [-1.87, 6.033, -14.532], [-4.391, 5.488, -14.294], [0.047, 4.158, -14.421], [-5.209, 8.149, -14.301], [1.866, 6.169, -14.142], [-3.032, 10.361, -14.227], [0.143, 1.214, -13.62], [-2.843, 7.385, -12.612], [-0.224, 6.343, -12.602], [-2.376, 4.257, -12.446], [-6.809, 7.904, -12.287], [1.947, 4.49, -12.25], [-4.275, 9.326, -12.342], [-0.844, 8.723, -12.166], [-0.129, 3.283, -12.115], [0.155, 1.181, -10.846], [1.773, 6.46, -10.405], [2.423, 2.591, -10.473], [-2.096, 5.962, -10.371], [-6.177, 6.169, -10.161], [-4.15, 10.397, -8.576], [-4.076, 6.264, -8.61], [-0.105, 6.275, -8.625], [-0.14, 2.055, -8.58], [-0.007, 8.342, -7.245], [-4.155, 8.317, -7.24], [-0.009, 0.005, -7.224], [0.029, 4.173, -7.312], [-2.077, 8.322, -5.9], [-6.23, 8.312, -5.904], [2.062, 4.149, -5.9], [-2.056, 4.152, -5.933], [-2.078, 6.233, -4.298], [-6.233, 6.233, -4.298], [2.078, 2.078, -4.298], [2.078, 6.233, -4.298], [0.0, 6.233, -2.695], [-4.156, 6.233, -2.695], [-4.156, 10.389, -2.695], [0.0, 2.078, -2.695], [0.0, 8.311, -1.348], [-4.156, 8.311, -1.348], [0.0, 0.0, -1.348], [0.0, 4.156, -1.348], [-2.078, 8.311, 0.0], [-6.233, 8.311, 0.0], [2.078, 4.156, 0.0], [-2.078, 4.156, 0.0], [-2.078, 6.233, 1.603], [-6.233, 6.233, 1.603], [2.078, 2.078, 1.603], [2.078, 6.233, 1.603], [0.0, 6.233, 3.206], [-4.156, 6.233, 3.206], [-4.156, 10.389, 3.206], [0.0, 2.078, 3.206], [0.0, 8.311, 4.554], [-4.156, 8.311, 4.554], [0.0, 0.0, 4.554], [0.0, 4.156, 4.554], [-2.085, 8.125, 5.889], [-6.209, 8.332, 5.916], [2.042, 3.985, 5.957], [-2.051, 4.256, 5.875], [-2.528, 10.256, 7.287], [2.043, 6.252, 7.327], [-1.764, 6.184, 7.73], [-5.046, 8.733, 8.258], [3.623, 3.784, 8.817], [0.402, 4.053, 9.096], [-3.838, 4.947, 9.133], [0.283, 6.662, 9.406], [-6.254, 10.312, 9.633], [-5.425, 6.69, 9.584], [-0.946, 1.868, 9.784], [-3.622, 10.06, 10.021], [-7.393, 8.193, 10.846], [0.074, 8.66, 11.498], [1.654, 6.734, 11.659], [-1.417, 5.76, 11.71], [-4.359, 7.952, 12.007], [1.448, 2.882, 12.21], [-2.424, 10.036, 12.131], [3.34, 5.032, 12.53], [-6.525, 8.673, 13.54], [0.812, 5.297, 13.568], [-1.093, 3.397, 13.581], [-1.795, 7.825, 13.558], [-4.555, 10.704, 13.768], [-3.863, 5.93, 13.797], [3.502, 4.784, 15.293], [0.634, 7.651, 15.0], [-2.152, 10.416, 15.164], [1.416, 2.615, 15.27], [-1.446, 5.614, 15.172], [-4.251, 8.365, 15.224], [-4.496, 10.654, 16.913], [-6.534, 8.512, 16.882], [1.015, 5.128, 16.527], [-1.048, 3.153, 16.568], [-1.86, 8.081, 16.633], [-3.899, 6.028, 16.746], [1.358, 2.685, 18.169], [-1.509, 5.656, 18.115], [-4.127, 8.276, 18.536], [3.45, 4.851, 18.205], [0.638, 7.58, 17.841], [-2.144, 10.313, 18.403]]}}], "notes_on_the_results": {"notes": ["in all of its cells the two crystals have mixed, so the interface isn't abrupt: the barrier there is that of the mixed layer found, and not of the contact's own crystal and face, and the interface energy includes the heat of that reaction, as far as this thin cell and short search let it go", "the search could add or remove atoms at the chemical potentials given, as if from a reservoir, and the interface energy includes what that gained; had the two crystals been their only source, with pure elements left over or the alloy's proportions shifted, the same cells would give −0.09 J/m², or less if those elements reacted in turn", "along (001) this ordered alloy is a stack of pure planes, and the search tried only three of each face's four endings, so which parent compound's layer meets the contact, and a surplus of up to a plane, may come from that limit or from only a slight preference"]}, "run_times": ["structure search with the learned potential PET-MAD, 3 runs (117 to 156 atoms): 556 to 810 s each on 16 vCPUs (AMD EPYC, Intel Xeon).", "r²SCAN relaxation in our DFT code, 3 runs (117 to 156 atoms): 200 to 395 s each on 16 vCPUs (AMD EPYC).", "r²SCAN single point in our DFT code (156 atoms): 551 s on 60 vCPUs (Intel Xeon).", "r²SCAN single point in our DFT code, 2 runs (117 to 125 atoms): 140 to 285 s each on 16 vCPUs (AMD EPYC)."]}